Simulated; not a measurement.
{"formula": "Cu2BeSiSe4", "space_group": "I-42m", "property": "point defect", "of": {"defect": "Se vacancy"}, "method": {"name": "r²SCAN supercell at one k-point, searched from several starting structures in PBEsol, corrected for its size, and set against HSE06's band edges", "program": "VASP 6.6.1, with our DFT code for the band edges and the permittivity, and pydefect 0.10.1 for the correction", "known_error": "Seven anion vacancies' levels were 0.6 eV from measured ones on average; formation energies were 0.5 eV off for Schottky and Frenkel pairs, nearly all in halides, and a like calculation of neutral oxygen vacancies was 0.8 eV off."}, "notes": ["Charges from +2 to −2 were calculated, in a supercell of 48 atoms whose images lie 10.1 Å apart. There, at one mean-value k-point, away from Γ, VASP relaxed 17 defect structures with PBEsol, and then, with r²SCAN, the best at each charge that the defect held. A relaxation stops, often at its first step in the second functional, once it is predicted to gain under 4 meV more in the first or 8 meV in the second, and that gain is counted. One that runs out of steps may have up to 50 meV left. The size correction (after Kumagai and Oba) uses a static permittivity of 9.5 to 10.0 by axis.", "The remaining notes are on the crystal's structure and ground state.", "Another structure of this formula, one from our own calculations in space group I-4, lies 34 meV per atom below the crystal.", "r²SCAN puts Cu's and Ag's filled d levels too high, so such a compound's gap is typically 0.6 to 1.1 eV too narrow, and can close."], "caution": "Some of these results are doubtful; see the notes after them.", "values": {"host_band_gap_eV": 1.7, "stable_charges": null, "transition_levels": [{"charges": "0/-2", "above_valence_band_eV": null, "below_conduction_band_eV": null}], "formation_energy_with_fermi_level_at_valence_band_top_eV": {"0": 2.03, "-2": 4.32}, "formation_energy_with_fermi_level_in_mid_gap_eV": 2.03, "growth_for_these_energies": {"favours_the_defect": "most", "chemical_potentials_from_elements_at_0_K_eV": {"Se": -0.62}, "in_equilibrium_with": ["the phases into which the crystal would decompose, in its place", "solid Cu₄Si from our own calculations", "solid Cu₃SiSe₄ from OQMD", "solid SiSe₂ (structure by analogy)"]}}, "structure": {"cell": {"a": 5.312, "c": 11.176}, "sites": [["Cu", "4d", 0, 0.5, 0.25], ["Be", "2a", 0, 0, 0], ["Si", "2b", 0, 0, 0.5], ["Se", "8i", 0.247, 0.247, 0.1187]], "relaxed_in": "r²SCAN", "starting_structure": "a calculated one, made by putting other elements into a structure from the Materials Project or the Crystallography Open Database and relaxing it with the learned potential PET-OMat"}, "ground_state": {"method": "r²SCAN", "program": "our DFT code", "energy_above_hull_meV_per_atom": 37, "magnetic_order": "none"}, "notes_on_the_results": {"notes": ["Aligned by the mean electrostatic potential, HSE06's valence-band top lies 0.59 eV below r²SCAN's, and its conduction-band bottom 0.11 eV above r²SCAN's, whose gap is 1.00 eV with the supercell's settings. Unless it is said below, a deep level stays put while those edges move, so its depth changes by that edge's shift.", "At a charge of 0, one Cu atom nearby moves 2.8 Å, into the empty site, and then has 1 Si at 2.32 Å, 1 Be at 2.38 Å, 2 Cu at 2.41 to 2.81 Å and 3 Se at 2.47 to 2.67 Å, while one other Cu atom moves 2.8 Å. At a charge of −2, one Cu atom nearby moves 1.7 Å towards the site, and then has 1 Cu at 2.26 Å, 1 Be at 2.30 Å, 1 Se at 2.42 Å and 1 Si at 2.44 Å, while one other Cu atom moves 1.7 Å towards the site.", "These energies put the crystal 37 meV per atom above its competing phases of other formulas, so it is taken as level with them, which narrows the chemical potentials' range or fixes them.", "At a charge of −1 the defect can capture an electron from the conduction-band bottom, which frees 0.92 eV. Its luminescence isn't settled, since its level (−1/−2) turns on whether one of its orbitals moves with a band edge, which is in doubt, so these numbers are only for information. The atoms then move, by 2.6 amu^½ Å in mass-weighted distance, and give 0.22 eV to phonons, so the emission peaks at 0.70 eV. Of that relaxation, 0.05 eV is the correction for the cell's size, mostly for the ions' polarisation beyond it. The motion and its forces are only those within the cell. By the forces that set off that motion, the phonons' mean energy is 34 meV, and so the Huang–Rhys factor is 6.4. That makes the band 0.20 eV wide at half its height in the cold, and 0.27 eV at 300 K. The two states' parabolas cross 0.57 eV up, which is the classical barrier to capture without light. Any error in HSE06's gap passes into these energies. This capture is at the level (−1/−2), 0.78 eV above the valence-band top and 0.92 eV below the conduction-band bottom. That isn't among the levels above, since the state at a charge of −1 seems to miss being stable by 0.36 eV (which isn't settled) where it comes nearest. In that state, with one unpaired electron and 58% of the atoms' spin on one Be, two Cu and one Si, one Cu atom nearby moves 1.8 Å towards the site, and then has 1 Cu at 2.29 Å, 1 Be at 2.39 Å, 1 Si at 2.42 Å and 1 Se at 2.42 Å, while one other Cu atom moves 1.8 Å towards the site.", "This method gives each carrier all of its band edge's move from r²SCAN to HSE06, or none of it, though a carrier may really take a part. Carriers in a wide orbital are given all of it, which raises the calculated state by 0.6 eV at a charge of −1, and may be too much. So the energy at a charge of −1 turns on that, and isn't settled. That leaves the list of stable charges and the level (0/−2) unsettled.", "These numbers aren't settled, and are only for information. The charges that came out stable are 0 and −2. With the Fermi level at the valence-band top, the formation energy came out at 3.54 eV at a charge of −1. Counted from the valence-band top, the runs put the level (0/−2) at 1.15 eV.", "At a charge of 0 it has in effect become Cu on Se's site beside a vacancy of Cu. No barrier to that change was calculated, so a plain vacancy may persist, with other levels. Only the nearest neighbours are listed, so longer bonds may be left out."]}, "run_times": {"this_property": ["Our DFT code, r²SCAN single point (8 atoms, 75 k-points): 9 s on 4 vCPUs (AMD EPYC).", "Our DFT code, HSE06 single point with band energies (8 atoms, 5×5×5 k-mesh, bands at 5 k-points): 1.8 min on 16 vCPUs (AMD EPYC).", "Our DFT code, r²SCAN single point with band energies (8 atoms, 147 k-points, bands at 4 k-points): 9 s on 4 vCPUs (AMD EPYC).", "Our DFT code, r²SCAN DFPT Γ-point phonons, permittivity and Born charges with their ground state (8 atoms, 147 k-points, 9×9×9 k-mesh for the density and further k-points of its own for the field's response): 55 s on 16 vCPUs (AMD EPYC).", "pydefect, finite-size charge corrections, 17 runs: 1 to 3 s each on 4 vCPUs, summing to 38 s.", "Its runs, timed or not, include those on the perfect crystal, and any on an element, but not those behind its hull of competing phases."]}}